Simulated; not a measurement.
{"formula": "C9H11ClCuN6", "space_group": "Pmn2_1", "property": "electric field gradients and quadrupole couplings", "method": {"name": "r²SCAN+rVV10", "program": "dft", "known_error": "In our tests on 74 crystals, none a known magnet or with a U, 83 quadrupole couplings lay typically 10% from the measured ones, but small ones can be far off, and in four salts with nearly degenerate d orbitals Fe's Mössbauer splittings were mostly 1.6 to 3 times too large."}, "notes": ["The gradients are for atoms at rest. Vzz is the tensor's principal value of largest size. A coupling is the size of eQVzz/h, for the isotope's tabulated quadrupole moment Q (Stone, IAEA, INDC(NDS)-0833, 2021). A site's number counts its element's sites in the structure's order.", "The gradients are those of the magnetic state, whose order, uneven filling of the orbitals or slight distortion can give a site a gradient or an asymmetry that the structure's symmetry forbids. Where it makes a site's atoms differ, the largest is given. An NQR line leaves out the hyperfine field of that order, which would split it.", "Our tests had no ²H, and no ¹⁴N in a molecule. Where water or a CH₃, NH₃ or NH₄ group turns, a measured coupling is an average, and can be far smaller.", "The remaining notes are on the crystal's structure and ground state.", "r²SCAN binds monovalent Cu in halides too weakly against divalent Cu and the metal, by 0.3 to 0.5 eV for each Cu atom in our tests against measurement. So it makes the real CuCl, CuBr and CuI unstable, and halides with less Cu too stable.", "Without a U, the gap in r²SCAN+rVV10 of a compound with moments on an open d shell can be several times too narrow.", "r²SCAN+rVV10 can choose the wrong magnetic order, or give one to a crystal that really has none."], "caution": "Some of these results are doubtful; see the notes after them.", "values": {"sites": {"Cu": {"Vzz_1e21_V_per_m2": -9.55, "asymmetry": 0.0, "Vzz_axis": "along c", "isotope": "63Cu", "quadrupole_coupling_size_MHz": 50.8, "highest_NQR_line_MHz": 25.4}, "C1": {"Vzz_1e21_V_per_m2": -2.0, "asymmetry": 0.01}, "C2": {"Vzz_1e21_V_per_m2": -1.33, "asymmetry": 0.23}, "C3": {"Vzz_1e21_V_per_m2": -1.92, "asymmetry": 0.19}, "C4": {"Vzz_1e21_V_per_m2": -2.38, "asymmetry": 0.44}, "C5": {"Vzz_1e21_V_per_m2": -1.92, "asymmetry": 0.07}, "C6": {"Vzz_1e21_V_per_m2": -2.08, "asymmetry": 0.02}, "N1": {"Vzz_1e21_V_per_m2": -3.76, "asymmetry": 0.91, "isotope": "14N", "quadrupole_coupling_size_MHz": 1.86, "highest_NQR_line_MHz": 1.81}, "N2": {"Vzz_1e21_V_per_m2": -3.7, "asymmetry": 0.94, "isotope": "14N", "quadrupole_coupling_size_MHz": 1.83, "highest_NQR_line_MHz": 1.8}, "N3": {"Vzz_1e21_V_per_m2": -4.66, "asymmetry": 0.49, "isotope": "14N", "quadrupole_coupling_size_MHz": 2.3, "highest_NQR_line_MHz": 2.01}, "N4": {"Vzz_1e21_V_per_m2": -3.72, "asymmetry": 0.52, "isotope": "14N", "quadrupole_coupling_size_MHz": 1.84, "highest_NQR_line_MHz": 1.62}, "H1": {"Vzz_1e21_V_per_m2": 2.8, "asymmetry": 0.1, "isotope": "2H", "quadrupole_coupling_size_MHz": 0.194, "highest_NQR_line_MHz": 0.15}, "H2": {"Vzz_1e21_V_per_m2": 3.0, "asymmetry": 0.08, "isotope": "2H", "quadrupole_coupling_size_MHz": 0.207, "highest_NQR_line_MHz": 0.159}, "H3": {"Vzz_1e21_V_per_m2": 2.83, "asymmetry": 0.1, "isotope": "2H", "quadrupole_coupling_size_MHz": 0.195, "highest_NQR_line_MHz": 0.151}, "H4": {"Vzz_1e21_V_per_m2": 2.96, "asymmetry": 0.1, "isotope": "2H", "quadrupole_coupling_size_MHz": 0.205, "highest_NQR_line_MHz": 0.159}, "H5": {"Vzz_1e21_V_per_m2": 2.92, "asymmetry": 0.15, "isotope": "2H", "quadrupole_coupling_size_MHz": 0.202, "highest_NQR_line_MHz": 0.159}, "H6": {"Vzz_1e21_V_per_m2": 2.9, "asymmetry": 0.09, "isotope": "2H", "quadrupole_coupling_size_MHz": 0.2, "highest_NQR_line_MHz": 0.155}, "H7": {"Vzz_1e21_V_per_m2": 3.0, "asymmetry": 0.08, "isotope": "2H", "quadrupole_coupling_size_MHz": 0.207, "highest_NQR_line_MHz": 0.16}, "Cl": {"Vzz_1e21_V_per_m2": 1.88, "asymmetry": 0.77, "isotope": "35Cl", "quadrupole_coupling_size_MHz": 3.72, "highest_NQR_line_MHz": 2.03}}}, "structure": {"cell": {"a": 13.534, "b": 6.072, "c": 7.02}, "sites": [["Cu", "2a", 0, 0.1819, -0.0036], ["C", "2a", 0, 0.5679, 0.2264], ["C", "2a", 0, 0.6836, 0.9349], ["C", "2a", 0, 0.7937, 0.2285], ["C", "4b", 0.1943, 0.6948, 0.5435], ["C", "4b", 0.2079, 0.0225, 0.0961], ["C", "4b", 0.2106, 0.3614, 0.0009], ["N", "2a", 0, 0.5003, 0.0406], ["N", "2a", 0, 0.8652, 0.0432], ["N", "4b", 0.1498, 0.1838, 0.0346], ["N", "4b", 0.1977, 0.9095, 0.6039], ["H", "2a", 0, 0.4502, 0.3419], ["H", "2a", 0, 0.6846, 0.7813], ["H", "2a", 0, 0.9088, 0.3461], ["H", "4b", 0.1269, 0.6012, 0.5368], ["H", "4b", 0.1377, 1.0061, 0.6364], ["H", "4b", 0.1842, 0.8601, 0.138], ["H", "4b", 0.182, 0.5148, 0.9475], ["Cl", "2a", 0, 0.1967, 0.6348]], "relaxed_in": "r²SCAN+rVV10", "starting_structure": "a measured one from the Crystallography Open Database"}, "ground_state": {"method": "r²SCAN+rVV10", "program": "dft", "energy_above_hull_meV_per_atom": 191, "magnetic_order": "antiferromagnetic"}, "notes_on_the_results": {"notes": ["Among the atoms of Cu, Vzz lies along 2 different directions.", "By Löwdin's projections, Cu's d orbitals hold 9.33 electrons, and dxy + dx²−y² − (dxz + dyz)/2 − dz² is −0.57, with z along the axis of Vzz. These counts move charge from anions to cations, so they compare only between sites with like neighbours, and to about 0.03 electron. A positive imbalance makes Vzz more positive, but uneven p orbitals, which aren't counted, often outweigh it.", "Where the asymmetry is near 1, Vzz's sign and axis say little.", "The remaining notes are on the crystal's structure and ground state.", "Its volume ends 5% smaller than in the measured structure from which it began. The calculation leaves out thermal and zero-point expansion."]}, "run_times": {"this_property": ["r²SCAN+rVV10 single point with electric field gradients (112 atoms, 32 k-points, spin-polarised): 5.1 min on 16 vCPUs (AMD EPYC).", "r²SCAN+rVV10 single point (112 atoms, 32 k-points, spin-polarised): 4.7 min on 16 vCPUs (AMD EPYC).", "Together these used 2.6 vCPU-hours."]}}